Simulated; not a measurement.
{"formula": "LaGeI", "space_group": "P-3m1", "property": "plasma frequency and Fermi velocity", "method": {"name": "r²SCAN+rVV10", "program": "The DFT code and BoltzTraP2 26.3.1", "known_error": "In our tests on 28 metals, its plasma frequencies missed the measured ones by 13% in the median and were mostly too high, most of all in the magnets Fe and FeSn, at 1.7 and 2.6 times the measured."}, "notes": ["BoltzTraP2 interpolated the bands from 846 irreducible k-points. The sums over the Fermi surface are at 300 K, without spin–orbit coupling. The plasma frequency is Drude's, unscreened. All electrons are taken to have one mean free path λ, which isn't calculated. Correlations that make electrons heavier are left out."], "structure": {"cell": {"a": 4.39, "c": 11.65}, "sites": [["La", "2c", 0, 0, 0.1751], ["Ge", "2d", "1/3", "2/3", 0.0103], ["I", "2d", "1/3", "2/3", 0.6444]], "relaxed_in": "r²SCAN+rVV10", "starting_structure": "a calculated one from the Materials Project"}, "values": {"plasma_frequency_eV": 2.76, "rms_fermi_velocity_1e5_m_per_s": 4.91, "resistivity_times_mean_free_path_1e-16_ohm_m2": 35.7, "lowest_plasma_frequency_eV": 0.39, "highest_plasma_frequency_eV": 3.37, "resistivity_times_mean_free_path_along_best_axis_1e-16_ohm_m2": 24.0, "resistivity_times_mean_free_path_along_worst_axis_1e-16_ohm_m2": null}, "ground_state": {"method": "r²SCAN+rVV10", "program": "dft", "energy_above_hull_meV_per_atom": 9, "magnetic_order": "none"}, "notes_on_the_results": {"notes": ["The plasma frequency is 3.37 eV in the ab plane and 0.39 along c, with a root mean square of 2.76. On their own k-mesh, these sums have 0.39 states per eV and atom at the Fermi level.", "The resistivity times λ is 24.0 × 10⁻¹⁶ Ω m² in the ab plane and 1400 along c, with a harmonic mean of 35.7. A product of over 999 isn't given as a value, since it is only rough, and the k-mesh's noise can make it far too low."]}, "run_times": {"this_property": ["r²SCAN+rVV10 single point with band energies (6 atoms, 243 k-points, bands at 54 k-points): 15 s on 4 vCPUs (AMD EPYC).", "r²SCAN+rVV10 single point with band energies, 6 runs (6 atoms, 243 k-points): from 8 s (bands at 119 k-points) to 19 s (bands at 846 k-points) on 16 vCPUs (AMD EPYC), summing to 86 s.", "BoltzTraP2, band interpolation and Boltzmann transport, 4 runs (6 atoms, 3 bands): from 4 s (303 irreducible k-points) to 6 s (846 irreducible k-points) on 4 vCPUs (AMD EPYC), summing to 20 s.", "Together these used 25 vCPU-minutes."]}}